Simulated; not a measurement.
{"formula": "ZnTe", "space_group": "P6_3mc", "property": "point defect", "of": {"defect": "interstitial Te"}, "method": {"name": "HSE06 supercell at one k-point, with the atoms held where r²SCAN+rVV10 left them after a search in PBEsol, and corrected for its size", "program": "VASP 6.6.1, with our DFT code for the band gap and the permittivities, and pydefect 0.10.1 for the correction"}, "notes": ["Charges from +2 to −2 were calculated, in a supercell of 112 atoms whose images lie 11.4 Å apart. There, at one mean-value k-point, away from Γ, VASP relaxed 19 defect structures with PBEsol, and then, with r²SCAN+rVV10, the best at each charge that the defect held. A relaxation stops, often at its first step in the second functional, once it is predicted to gain under 4 meV more in the first or 8 meV in the second, and that gain is counted. One that runs out of steps may have up to 50 meV left. The size correction (after Kumagai and Oba) uses a static permittivity of 10.2 to 10.3 by axis.", "Only its likeliest places were calculated, so a lower one may have been missed.", "The remaining notes are on the crystal's structure and ground state.", "A crystal with this formula and space group has been made, but this one began from another, predicted structure, and needn't have the same arrangement of atoms.", "The gap in r²SCAN+rVV10 is typically 20 to 30% too narrow, by our tests.", "With spin–orbit coupling a gap in r²SCAN+rVV10 is usually too narrow, so it needn't be nearer the real one than the gap without."], "caution": "Some of these results are doubtful; see the notes after them.", "structure": {"cell": {"a": 4.297, "c": 28.127}, "sites": [["Zn", "2a", 0, 0, 0], ["Zn", "2b", "1/3", "2/3", 0.1248], ["Zn", "2b", "1/3", "2/3", 0.3752], ["Zn", "2b", "1/3", "2/3", 0.7499], ["Te", "2a", 0, 0, 0.0936], ["Te", "2b", "1/3", "2/3", 0.2184], ["Te", "2b", "1/3", "2/3", 0.4687], ["Te", "2b", "1/3", "2/3", 0.8438]], "relaxed_in": "r²SCAN+rVV10", "starting_structure": "a guess, made by putting other elements into another crystal's structure, and relaxing or resizing it with learned potentials"}, "values": {"stable_charges": null, "transition_levels": null}, "ground_state": {"method": "r²SCAN+rVV10", "program": "our DFT code", "energy_above_hull_meV_per_atom": 0, "magnetic_order": "none"}, "notes_on_the_results": {"notes": ["VASP then ran HSE06 on five of the defect's structures and on the perfect cell, with the atoms held. Those are the states that were stable in r²SCAN or might become so, and the hybrid hasn't tested any other charge. The valence-band top is the perfect cell's highest level, moved by r²SCAN's step from its k-point to the true top, and the gap of 2.3 eV is HSE06's by our DFT code. These values leave out spin–orbit coupling, which narrows the ground state's gap by 0.27 eV.", "Its levels in HSE06 aren't settled, since not every run finished soundly.", "Counting from the valence-band top, the study from r²SCAN+rVV10's energies, in the same gap, has (+2/+1) at 0.03 eV; (+1/0) at 0.36 eV; (0/−2) at 2.07 eV.", "These further numbers aren't settled. By HSE06's own states, at +1, 0, −1 and −2, (+1/0) lies 0.35 eV above the valence-band top, and (0/−2) lies 0.15 eV below the conduction-band bottom.", "Another form of this crystal is 1 meV per atom lower, so this one may be unstable to a distortion that this supercell can't hold."], "on_the_method": {"known_error": "This sort of defect wasn't checked systematically, but donors' levels deeper than 0.1 eV were 0.3 eV from measured ones on average, and anion vacancies' 0.5 eV."}}, "run_times": {"this_property": ["Our DFT code, r²SCAN single point, 2 runs (16 atoms): 14 s (27 k-points) and 42 s (162 k-points) on 4 vCPUs (AMD EPYC).", "Our DFT code, r²SCAN single point with band energies (16 atoms, 27 k-points, bands at 32 k-points): 18 s on 16 vCPUs (AMD EPYC).", "Our DFT code, r²SCAN single point with band energies (16 atoms, 27 k-points, bands at 3 k-points): 12 s on 4 vCPUs (AMD EPYC).", "Our DFT code, HSE06 single point with band energies (16 atoms, 27 k-points, bands at 1 k-point): 2.3 min on 16 vCPUs (Intel Xeon).", "Our DFT code, r²SCAN single point with band energies (16 atoms, 49 k-points, bands at 4 k-points): 15 s on 4 vCPUs (Intel Xeon).", "Our DFT code, r²SCAN DFPT Γ-point phonons, permittivity and Born charges with their ground state (16 atoms, 49 k-points, 200-point k-mesh for the density and further k-points of its own for the field's response): 2.6 min on 16 vCPUs (Intel Xeon).", "pydefect, finite-size charge corrections, 28 runs: 2 to 5 s each on 4 vCPUs (AMD EPYC), summing to 86 s.", "Its runs, timed or not, include those on the perfect crystal, and the semilocal search for the defect's structures."]}}